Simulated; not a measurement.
{"property": "core-level binding energies and their shifts (XPS)", "surface": "Ir(111), with a quarter layer of O in fcc hollows (2×2)", "species": "HF (hydrogen fluoride), after a reaction on the surface. It is split into F (bonded to the surface's Ir) and H (bonded to the surface's O). Within the adsorbate 1 F–H bond opened. Within the slab 1 Ir–O bond opened.", "structure_from": "r²SCAN+rVV10 in our DFT code relaxed it, after a search with a learned potential. That search was for the whole adsorbate and met this product on the way, so other products may lie lower, and the barrier to it wasn't calculated. In that functional it lies at -0.53 eV from the clean slab and the free adsorbate.", "series": ["Core levels of the products of the adsorption of the hydrides of C, N, O and F on Ir(111), with a quarter layer of O in fcc hollows (2×2), changing the element", "Core levels of the products of the adsorption of the hydrogen halides on Ir(111), with a quarter layer of O in fcc hollows (2×2), changing the halogen", "Core levels of the products of the adsorption of fluorinating gases on Ir(111), with a quarter layer of O in fcc hollows (2×2), changing the gas", "Core levels of the products of the adsorption of HF on metals with adsorbed O, changing the metal, with its usual cover of O"], "slab": "The slab was cut from the bulk crystal, with 4 atomic layers. The lowest 2 are held at the bulk's places. Here its cell has 64 Ir, 4 O, F and H in all, on 1.02 nm², which makes 0.98 of the added species per nm².", "definition": "A binding energy is the energy that takes one electron out of that atom's core shell, with the other electrons relaxed and the nuclei held, as in the main line of an X-ray photoelectron spectrum (XPS). It counts from the Fermi level. For a shift from a gas, the clean face's work function is added. A shift is this line less the other, so that a positive one is a higher binding energy. Its initial-state part is the change in the depth of the shell's Kohn–Sham level without a hole, and its final-state part is the rest, which is negative where the hole is better screened. Satellites, multiplets and vibrations are left out.", "method": "Plane-wave PAW DFT in VASP 6.6.1, in r²SCAN, RPBE and PBEsol, all on that one structure, with a cutoff of 450 eV, real-space projectors, Gaussian smearing of 0.15 eV, a shifted 3×3 mesh, and the Coulomb kernel cut off across the vacuum. The PAW files are Ir, O, F and H. Each energy is the difference of two self-consistent total energies, with and without the hole (ΔSCF). The hole is spherical and has no spin, and the rest of the core is frozen. The runs have no spin. The electron goes to the Fermi level. Our own classical correction, for a charge and its mirror image with the calculated dipole, takes out the repulsion of the hole's periodic images. Charges are Bader's, from critic2, and count the hole's own. They're only a rough guide to a shift, since a hole makes its atom's basin swell, and the border between two atoms of one element moves easily. So a species' gain of Bader electrons overstates what the hole draws from the slab, most of all where its atom is bonded to the surface. A bond here is a distance within about 0.4 Å of the sum of two covalent radii.", "scale": "The calculation gives only differences, so each functional is made to match one measured line of each element, which no shift depends on: F 1s at 694.31 eV in HF gas (as given by Beach, 1985); Ir 4f7/2 at 60.8 eV from the Fermi level in iridium (as given by the X-Ray Data Booklet); O 1s at 539.9 eV in H2O gas (as given by Ozaki et al., 2016).", "known_errors": "Our lab check was on faces of metals, clean and with atoms or small molecules. r²SCAN missed 19 measured shifts of the substrate's own top atoms by 0.07 eV on average, or 20% of their mean size (RPBE by 0.06 eV and PBEsol by 0.06 eV), and by 0.1 at most, and had the right sign in 15 of the 15 of 0.2 eV or more. It missed 34 binding energies by 0.20 eV on average, or 0.05% (RPBE by 0.26 eV and PBEsol by 0.27 eV), and by 0.7 at most. In a change of those from one species or surface to another it missed by 0.29 eV, or 23% of the changes' mean size. That met our own marks. It had no case like this one, with such a species on this sort of substrate, so these values' errors may be larger. On the molecules by which we chose the PAW files, r²SCAN's shifts differed on average from those of all-electron PySCF, whose whole core relaxes, by 0.03 eV for F (3%; 8 molecules; 0.01 eV in the final-state part alone) and 0.03 eV for O (2%; 8 molecules; 0.05 eV in the final-state part alone). No all-electron calculation has tested the frozen core of Ir. In tests on Al, Cu or Ru, a line moved by 0.02 eV on average and 0.07 at most with the holes twice as far apart, at the same coverage (6 holes, in PBEsol); by 0.01 eV on average and 0.02 at most with a finer k-mesh (6 holes, in PBEsol); by 0.04 eV on average and 0.14 at most with a cutoff of 600 eV and exact projectors (6 holes, in r²SCAN). At the top of a tall species the holes' distance moved one by 0.11 eV. No thicker slab of a metal was tested. No shift of a surface species from a free molecule was checked against measurements, and such a one also has the error of the face's vacuum level. The lines are for this coverage, and include the field of the species in the other cells. In three PBEsol tests outside metals, a quarter of the coverage moved a line by 0.14 to 0.37 eV, or 14 to 27% of the species' change to the vacuum level. A line also depends on its structure: bonds 0.02 Å shorter moved one molecule's Hf 4f by 0.22 eV.", "substrate": {"about": "Its own lines are of a hole in a supercell of 64 atoms of the bulk crystal, at the slab's calculated lattice. The scales' crystals have lattices of their own, so even a pure metal's line can differ a little from the one that sets its scale.", "binding_energy_eV": {"Ir 4f7/2": {"r²SCAN": 60.81, "RPBE": 60.81, "PBEsol": 60.81}}, "clean_face's_work_function_eV": {"r²SCAN": 5.71, "RPBE": 5.47, "PBEsol": 5.73}, "work_function_with_the_species_in_r²SCAN_eV": 5.95}, "lines": [{"line": "F 1s", "atom": "F1", "which_is": "F, bonded to Ir of the surface", "atoms_like_it_with_itself": 1, "bond_lengths_ang": {"surface Ir": [2.0]}, "hydrogen_bonds": ["accepted from O, 1.61 Å from the H"], "height_over_the_clean_face's_outermost_heavy_atom_ang": 0.7, "binding_energy_eV": {"r²SCAN": 682.42, "RPBE": 682.53, "PBEsol": 682.65}, "shifts": [{"from": "free HF's F bonded to H", "eV": {"r²SCAN": -6.18, "RPBE": -6.31, "PBEsol": -5.93}, "initial-state_part_in_r²SCAN_eV": -0.61, "final-state_part_in_r²SCAN_eV": -5.57}], "in_r²SCAN": {"bader_charge_without_and_with_the_hole_e": [-0.62, -0.01], "species'_gain_of_bader_electrons_with_the_hole": 0.38, "correction_for_the_hole's_images_already_included_eV": -0.02}}, {"line": "Ir 4f7/2", "atom": "Ir2", "which_is": "surface Ir bonded to 9 Ir, and to F of the species", "atoms_like_it_with_itself": 1, "bond_lengths_ang": {"Ir": "2.66 to 2.74", "species F": [2.0]}, "height_over_the_clean_face's_outermost_heavy_atom_ang": -1.3, "binding_energy_eV": {"r²SCAN": 60.71, "RPBE": 60.71, "PBEsol": 60.73}, "shifts": [{"from": "the substrate's own line", "eV": {"r²SCAN": -0.1, "RPBE": -0.1, "PBEsol": -0.08}, "initial-state_part_in_r²SCAN_eV": -0.13, "final-state_part_in_r²SCAN_eV": 0.03}], "in_r²SCAN": {"bader_charge_without_and_with_the_hole_e": [0.27, 0.09], "correction_for_the_hole's_images_already_included_eV": 0.0}}, {"line": "O 1s", "atom": "O3", "which_is": "surface O bonded to H and 2 Ir", "atoms_like_it_with_itself": 1, "bond_lengths_ang": {"H": [1.0], "Ir": [2.11, 2.11]}, "hydrogen_bonds": ["donated to F, 1.61 Å from the H"], "height_over_the_clean_face's_outermost_heavy_atom_ang": 0.4, "binding_energy_eV": {"r²SCAN": 530.27, "RPBE": 530.39, "PBEsol": 530.52}, "in_r²SCAN": {"bader_charge_without_and_with_the_hole_e": [-1.02, -0.75], "correction_for_the_hole's_images_already_included_eV": -0.01}}], "agreement_of_the_functionals": {"shifts_whose_sign_they_agree_on": 1, "shifts_whose_sign_they_disagree_on": 0, "other_shifts_within_0.1_eV_of_zero_in_one_or_more": 1, "their_mean_span": "0.20 eV, or 6% of the shifts' mean size"}, "clean_face's_top_atoms'_binding_energies_in_r²SCAN_eV": ["O bonded to 3 Ir, 0.0 Å deep: 530.22", "Ir bonded to O and 9 Ir, 1.2 Å deep: 60.71", "Ir bonded to 9 Ir, 1.3 Å deep: 60.08", "Ir bonded to 12 Ir, 3.4 Å deep: 60.88"], "structure": {"about": "In Å, with z along the outward normal. The atoms with lines are numbered, and the rest of the species and the slab's nearest atoms follow.", "cell_ang": [[10.844, 0.0, 0.0], [-5.422, 9.391, 0.0], [0.0, 0.0, 19.0]], "atoms": ["F1 0.00 0.00 0.00", "Ir2 0.05 -0.03 -2.00", "O3 -2.17 1.25 -0.35", "H -1.39 0.80 0.08", "Ir -2.68 -0.01 -1.96", "Ir -1.33 2.33 -1.96", "Ir 0.02 -1.57 -4.17", "Ir 1.37 0.77 -4.17", "Ir -1.32 0.76 -4.17", "Ir 1.45 -2.36 -1.94", "Ir 2.77 -0.08 -1.94", "Ir -1.40 -2.35 -1.94", "Ir 1.34 2.39 -1.94", "Ir -4.12 2.38 -2.05", "O 0.03 -3.13 -0.73", "O 2.72 1.54 -0.73"]}, "run_times": ["the ground state of a slab in VASP, in PBEsol and then RPBE and then r²SCAN (70 atoms): 2,175 s on 16 vCPUs (AMD EPYC).", "a core hole of a slab in VASP, in PBEsol and then RPBE and then r²SCAN, 3 runs (70 atoms): 1,358 to 2,258 s each on 16 vCPUs (AMD EPYC, Intel Xeon)."]}